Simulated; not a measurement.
{"formula": "Ca2IrC", "space_group": "P4/mmm", "property": "magnetic ground state among collinear orders", "method": {"name": "r²SCAN", "program": "dft", "known_error": "On metals with no moment on V to Ni or in an f shell in our tests, it told rightly whether a magnet has a net moment or is an antiferromagnet in 4 of 7, gave moments to 7 of 18 that have no magnetic order, and made weak magnets' moments several times too large. Its competing phases and elements may have used any of our builds. Put on one zero, their energies agreed within 0.13 meV per atom in nine of ten, but about one magnetic run in fifty ended in another state."}, "notes": ["The values with spin–orbit coupling rest on a further run, with no atom moved and the spins started along c. All the others leave it out.", "The polarisation is averaged over about 0.1 eV."], "caution": "Some of these results are doubtful; see the notes after them.", "values": {"magnetic_order": "ferromagnetic", "kind_of_order_is_decided_in_this_method": false, "net_moment_μB_per_formula_unit": 0.4, "magnetisation_T": 0.047, "spin_polarisation_at_fermi_level_percent": 5, "with_spin_orbit": {"net_spin_moment_μB_per_formula_unit": 0.36}, "without_it_on_the_same_k_points": {"net_spin_moment_μB_per_formula_unit": 0.39}, "list_of_orders": [{"order": "parallel spins", "energy_meV_per_magnetic_atom": 0}, {"order": "no moments", "energy_meV_per_magnetic_atom": 16.0}]}, "structure": {"cell": {"a": 5.111, "c": 3.817}, "sites": [["Ca", "2e", 0, 0.5, 0.5], ["Ir", "1a", 0, 0, 0], ["C", "1b", 0, 0, 0.5]], "relaxed_in": "r²SCAN", "starting_structure": "a calculated one from the Alexandria database"}, "ground_state": {"method": "r²SCAN", "program": "dft", "energy_above_hull_meV_per_atom": 49}, "notes_on_the_results": {"notes": ["By their coarse meshes of k-points, the list's energies can be several meV off.", "The magnetic order is undecided, since no order with opposed spins was tried. The values are for parallel spins. The moment lies between the atoms. DFT often gives a metal weak moments that the real one lacks, so this one's may not be real.", "This is the lowest state found from two collinear starts. The list's distances and energies, per Ir, are from rougher runs with fewer k-points, on the structure relaxed from parallel spins. With the two compared states relaxed and with the full k-points, the best other state lies 24 meV per Ir higher. Most of the moment lies outside the spheres of the atoms that count as magnetic, so these energies aren't couplings between those atoms' spins."]}}